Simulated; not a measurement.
{"material": "amorphous Hf₅₅Lu₄₀Si₅ oxynitride with 50% N", "nominal_atomic_percent": {"Hf": 22.54, "Lu": 16.39, "N": 29.51, "O": 29.51, "Si": 2.05}, "how_its_cells_were_made": "The learned potential PET-MAD-S 1.6 cooled 6 melts of about 100 atoms (starting temperature 4500 K) at 98 to 300 K/ps, with its pressure corrected to DFT's, to 45% of their starting temperature, and then to 300 K in a few ps. VASP, in r²SCAN+rVV10 without spin, then relaxed each glass's atoms and volume at 0 K. Springs kept the hot anions from pairing. So fast a quench leaves more disorder than a real glass has, and the composition may really crystallise or unmix.", "cells": 6, "density": {"method": "The volume that VASP's r²SCAN+rVV10 gave after the learned potential's quench.", "known_error": "It was 4% from the measured density (root mean square) in 45 oxide glasses and dense films.", "g_per_cm3": 9.51}, "thermal_conductivity": {"method": "Calculated by the harmonic theory of Allen and Feldman, in r²SCAN+rVV10 without spin, by our plane-wave PAW DFT code. That relaxed each cell's atoms again at its volume, to 0.003 eV/Å, and found its force constants by perturbation theory, at 500 eV and Γ. They were interpolated to 4×4×4 wavevectors, with the long-ranged forces of the Born charges. A mode's diffusivity sums its couplings to the others by the heat flux, and we gave that sum's delta function a Gaussian's standard deviation of 1.1 meV, which is four spacings of the lower half of the modes. The modes have Bose–Einstein statistics, and the structure is frozen at every temperature. Anharmonicity, the long free paths of sound waves, any electrons' heat and a film's interfaces are left out.", "known_error": "It usually reads low, and it failed its check on films. For about 55 bulk oxide glasses at room temperature, it gave a median 0.8 of the measured value, and 0.65 to 1.1 for eight in ten. About a quarter of those were measured as diffusivities, which we multiplied by our own heat capacities. For 19 oxide and nitride films the median was 0.8 too, but that range was 0.5 to 1.6, and it predicted the changes between one laboratory's films no better than assuming none. In–Zn and In–Ga–Zn oxides read 0.45 to 0.75, and no oxide of Hf or Zr could be checked. Other temperatures are nearly unchecked, and the cold values can be much lower still, as Si₃N₄'s was at 100 K.", "numerical_tests": "In tests on three to fourteen oxide cells each, other k-points, a higher cutoff or HSE06 moved the value at 300 K by under 2%. Twice the atoms moved Al₂O₃'s by 2%, and SiO₂'s by −1 ± 8%. VASP's force constants, with our own sum, agreed within 3% in two cells.", "cautions": ["Some of these results are doubtful; see the notes after them."], "at_300_k_w_per_m_k": 0.718, "its_standard_error_over_the_cells": 0.003, "by_cell_at_300_k_w_per_m_k": {"1": 0.721, "2": 0.72, "3": 0.713, "4": 0.709, "5": 0.718, "6": 0.728}, "thermal_diffusivity_at_300_k_mm2_per_s": 0.31, "by_temperature_w_per_m_k": {"100 K": 0.39, "150 K": 0.509, "200 K": 0.601, "250 K": 0.669, "300 K": 0.718, "400 K": 0.78, "500 K": 0.815, "600 K": 0.835}, "notes_on_the_results": {"cautions": ["In cell 6, the Bragg reflections are near or over our limit for a glass, so there may be some crystalline order.", "In cell 1, some interpolated modes away from Γ are imaginary, and are left out."]}}, "minimum_thermal_conductivity": {"method": "Cahill and Pohl's formula, for comparison, with the speeds of sound from Voigt's averages of VASP's r²SCAN+rVV10 elastic constants. For those a learned potential proposed how the ions follow a strain.", "known_error": "For about 75 oxides and nitrides, the value at 300 K was a median 1.0 times the measured one, and 0.7 to 1.6 for eight in ten. Such cells' Young's moduli average about a fifth under the measured ones, so the speeds are probably a tenth low.", "longitudinal_and_transverse_speeds_km_per_s": [4.57, 2.42], "at_300_k_w_per_m_k": 0.84, "at_high_temperature_w_per_m_k": 0.91}, "thermodynamics": {"method": "Our harmonic sums over the same r²SCAN+rVV10 modes of our DFT code, at constant volume.", "known_error": "They weren't checked against measurements. They leave out anharmonicity, expansion, the glass transition and the configurational entropy.", "heat_capacity_j_per_g_k": {"100 K": 0.113, "150 K": 0.16, "200 K": 0.196, "250 K": 0.223, "300 K": 0.244, "400 K": 0.27, "500 K": 0.285, "600 K": 0.294}, "vibrational_entropy_at_300_k_j_per_k_and_mole_of_atoms": 22.1, "zero_point_energy_mev_per_atom": 65.5}, "vibrations": {"method": "Our sums over the same harmonic r²SCAN+rVV10 modes and Allen–Feldman diffusivities of our DFT code, with the cells pooled. A participation ratio is 1 where all atoms share a mode's energy equally.", "known_error": "They weren't checked against measurements. In four cells of various glasses, VASP's wavenumbers agreed within about 5 cm⁻¹ (root mean square). So small a cell describes the lowest band poorly, and overstates a localised mode's participation ratio.", "columns": ["per cent of the modes", "their mean diffusivity in mm²/s", "per cent of the conductivity at 300 K", "their mean participation ratio at Γ", "per cent of the infrared intensity at Γ, by the Born charges of every cell"], "by_wavenumber_per_cm": {"0 to 100": [13.2, 0.489, 26.9, 0.24, 1.1], "100 to 200": [22.8, 0.322, 29.6, 0.28, 3.6], "200 to 300": [11.1, 0.19, 7.9, 0.25, 14.3], "300 to 400": [12.1, 0.267, 10.7, 0.25, 25.2], "400 to 500": [13.5, 0.277, 10.8, 0.26, 21.7], "500 to 600": [11.2, 0.286, 7.8, 0.25, 15.1], "600 to 700": [7.6, 0.292, 4.5, 0.22, 8.4], "700 to 800": [4.9, 0.184, 1.5, 0.13, 5.0], "800 to 900": [2.6, 0.074, 0.2, 0.06, 3.5], "900 to 1000": [0.9, 0.041, 0.0, 0.03, 1.7], "1000 to 1100": [0.2, 0.021, 0.0, 0.02, 0.4]}}, "dielectric_response": {"method": "Perturbation theory in r²SCAN+rVV10 by our DFT code, on a shifted 2×2×2 mesh, with the ions' part from the harmonic modes at Γ. One soft mode can dominate that part in a cell, so these are medians over every cell.", "known_error": "These weren't themselves checked against measurements. In 356 oxide cells both constants were a median 2% above those of a method in VASP, whose static constant erred by about 25% against measured oxides. That one was 1.6 to 1.8 times too high for five of nine films with much La or Zr, and only 0.4 to 0.6 of the four highest measured constants, those of Nb₂O₅, SrTa₂O₆, LaLuO₃ and a bismuth borate.", "electronic_dielectric_constant": 5.44, "static_dielectric_constant": 21.5, "mean_born_charges_e": {"Hf": 4.6, "Lu": 3.67, "N": -3.16, "O": -2.61, "Si": 3.26}}, "notes_on_the_results": {"remarks": ["1 of the 6 melts showed Bragg peaks at first, and ended amorphous only when cooled again, faster."]}, "run_times": ["r²SCAN+rVV10 relaxation, perturbation theory with a field and Allen–Feldman sums in our DFT code, 6 runs (100 atoms): 990 to 1,149 s each on 16 vCPUs (AMD EPYC)."]}